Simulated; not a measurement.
{"formula": "HfSnTe4", "space_group": "Cmc2_1", "property": "relaxed structure and formation energy", "method": {"name": "r²SCAN+rVV10", "program": "dft", "known_error": "On layered crystals in our tests, it missed measured formation enthalpies by 0.08 eV per atom and volumes by 1.9% on average. Its competing phases and elements may have used any of our builds. Put on one zero, their energies agreed within 0.13 meV per atom in nine of ten, but about one magnetic run in fifty ended in another state."}, "notes": ["A learned potential took the relaxation's first steps, and DFT finished it. No distortion of lower symmetry was looked for, except any that an order of spins or orbitals brings, so the crystal may be unstable against one.", "The values with spin–orbit coupling rest on a further run, with no atom moved. All the others leave it out.", "The hull is built from a list of measured and predicted phases of these elements, in the same method. Most of those were relaxed by a learned potential and then loosely by DFT, which in a few left the potential's cell as it was.", "In our tests the cohesive energies of 22 transition metals missed by 0.4 eV per atom on average, and a compound carries its elements' errors in proportion.", "A label such as Te1 counts that element's sites, in the structure's order.", "The formation energy is relative to hcp Hf, grey Sn and trigonal Te.", "Our list of phases has no other structure of this formula, so none was compared.", "Its two gaps alone don't show whether spin–orbit coupling has inverted the bands."], "caution": "Some of these results are doubtful; see the notes after them.", "structure": {"cell": {"a": 4.059, "b": 16.396, "c": 11.436}, "sites": [["Hf", "4a", 0, 0.1497, 0], ["Sn", "4a", 0, 0.2758, 0.1882], ["Te", "4a", 0, 0.1096, 0.7384], ["Te", "4a", 0, 0.2274, 0.4307], ["Te", "4a", 0, 0.3991, 0.6821], ["Te", "4a", 0, 0.4816, 0.4741]], "relaxed_in": "r²SCAN+rVV10", "before_relaxation": {"source": "a calculated one from the Alexandria database", "space_group": "Cmc2_1", "cell": {"a": 4.073, "b": 17.323, "c": 11.566}, "sites": [["Hf", "4a", 0, 0.1523, 0], ["Sn", "4a", 0, 0.2725, 0.1904], ["Te", "4a", 0, 0.116, 0.739], ["Te", "4a", 0, 0.2304, 0.4354], ["Te", "4a", 0, 0.3966, 0.6794], ["Te", "4a", 0, 0.4715, 0.4687]]}}, "values": {"formation_energy_eV_per_atom": -0.569, "energy_above_hull_meV_per_atom": 22, "cohesive_energy_eV_per_atom": 3.93, "band_gap_eV": 0.35, "gap_is_direct": false, "least_direct_gap_eV": 0.39, "density_g_per_cm3": 7.05, "volume_Å3_per_atom": 31.71, "magnetic_order": "none", "formation_energy_with_spin_orbit_eV_per_atom": -0.56, "band_gap_with_spin_orbit_eV": 0.25, "least_direct_gap_with_spin_orbit_eV": 0.31, "dimensions_of_bonding": 2, "is_polar": true, "nearest_neighbours_Å": {"Te–Te": 2.74, "Sn–Te": 2.83, "Hf–Te": 2.97}, "neighbours": {"Hf": "7 Te (4 at 2.97, 2 at 3.02 and 1 at 3.06 Å) and 1 Sn at 2.98 Å", "Sn": "7 Te (3 at 2.83 to 2.89 and 4 at 3.51 to 3.58 Å) and 1 Hf at 2.98 Å", "Te1": "2 Sn at 2.83 Å and 1 Hf at 3.06 Å", "Te2": "3 Sn (1 at 2.89 and 2 at 3.58 Å) and 2 Hf at 2.97 Å", "Te3": "1 Te at 2.74 Å, 2 Hf at 3.02 Å and 2 Sn at 3.51 Å", "Te4": "1 Te at 2.74 Å and 2 Hf at 2.97 Å"}, "lowest_mixture_of_other_formulas": [{"formula": "HfTe2", "space_group": "P-3m1", "share_of_atoms": 0.375, "formation_energy_eV_per_atom": -0.981, "structure_is_from": "the Materials Project"}, {"formula": "Sn4Te5", "space_group": "P-3m1", "share_of_atoms": 0.375, "formation_energy_eV_per_atom": -0.26, "structure_is_by_analogy": true}, {"formula": "HfTe5", "space_group": "Cmcm", "share_of_atoms": 0.25, "formation_energy_eV_per_atom": -0.503, "structure_is_from": "the Materials Project"}], "energy_above_that_mixture_meV_per_atom": 22}, "notes_on_the_results": {"notes": ["With a gap as narrow as this crystal's, r²SCAN+rVV10 can put the wrong valley lowest, as it does in Ge.", "Through its 7 Te, Hf shares faces with 2 Hf and 1 Sn, and edges with 4 Sn. Through its 7 Te, Sn shares faces with 1 Hf and 2 Sn, edges with 4 Hf, and corners with 4 Sn.", "The strongest bonds, judged by their lengths, form layers, and the shortest contact between those is Te–Te at 3.87 Å.", "No moments survive from a start with parallel spins.", "The band gap is indirect, from a point near k = (0.03, 1, 0) to the zone-boundary point k = (0, 0, 0.5). The least direct gap lies at the zone-boundary point k = (0, 1, 0). Here k is in the reciprocal axes of the conventional cell.", "In r²SCAN+rVV10, a gap as narrow as this crystal's is often half the real one, or less."]}, "run_times": {"relaxation_and_ground_state": ["The learned potential PET-MAD, first guess at the structure, which DFT may not use (12 atoms): 14 s on 4 vCPUs (AMD EPYC).", "r²SCAN+rVV10 single point, 2 runs (12 atoms): 19 s (48 k-points) and 26 s (24 k-points, spin-polarised) on 4 vCPUs (AMD EPYC).", "r²SCAN+rVV10 single point (12 atoms, 160 k-points): 18 s on 16 vCPUs (AMD EPYC).", "r²SCAN+rVV10 relaxation, 2 runs (12 atoms): 16 s (120 k-points, 2 steps) and 28 s (81 k-points, 9 steps) on 16 vCPUs (AMD EPYC).", "r²SCAN+rVV10 single point with band energies (12 atoms, 81 k-points, bands at 71 k-points): 15 s on 16 vCPUs (AMD EPYC).", "r²SCAN+rVV10 single point with band energies, 2 runs (12 atoms, 81 k-points): 29 s (bands at 8 k-points) and 30 s (bands at 10 k-points) on 4 vCPUs (AMD EPYC).", "r²SCAN+rVV10+SOC single point with band energies, 2 runs (12 atoms, 48 k-points): 26 s (bands at 11 k-points) and 30 s (with a search for the band edges over many further k-points) on 16 vCPUs (AMD EPYC).", "Together these used 43 vCPU-minutes."]}}